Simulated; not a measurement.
{"formula": "Sr3Ga2P4", "space_group": "C2/c", "property": "point defect", "of": {"defect": "La on Sr's site", "site": ["Sr", "4e", 0, 0.1003, 0.25]}, "method": {"name": "r²SCAN supercell at one k-point, searched from several starting structures in PBEsol, corrected for its size, and set against HSE06's band edges", "program": "VASP 6.6.1, with our DFT code for the band edges and the permittivity, and pydefect 0.10.1 for the correction", "known_error": "Twenty donors' levels were 0.15 eV from measured ones on average, but the seven deeper than 0.1 eV were 0.4 off and the worst 1.4; formation energies were 0.5 eV off for Schottky and Frenkel pairs, nearly all in halides, and a like calculation of neutral oxygen vacancies was 0.8 eV off."}, "notes": ["Charges from +1 to −1 were calculated, in a supercell of 54 atoms whose images lie 10.2 Å apart. There, at one mean-value k-point, away from Γ, VASP relaxed eleven defect structures with PBEsol, and then, with r²SCAN, the best at each charge that the defect held. A relaxation stops, often at its first step in the second functional, once it is predicted to gain under 4 meV more in the first or 8 meV in the second, and that gain is counted. One that runs out of steps may have up to 50 meV left. The size correction (after Kumagai and Oba) uses a static permittivity of 14.8 to 18.5 by axis. Of two sites it is on the one that is lowest at a charge of +1, by 0.27 eV in PBEsol. Its other charges were started only there, and on another site its levels may differ.", "Only the nearest neighbours are listed, so longer bonds may be left out.", "The remaining notes are on the crystal's structure and ground state.", "The gap in r²SCAN is typically 20 to 30% too narrow, by our tests."], "caution": "Some of these results are doubtful; see the notes after them.", "structure": {"cell": {"a": 13.201, "b": 10.219, "c": 6.661, "beta": 90.41}, "sites": [["Sr", "4e", 0, 0.1003, 0.25], ["Sr", "8f", 0.1235, 0.3712, 0.5393], ["Ga", "8f", 0.2037, 0.1205, 0.9174], ["P", "8f", 0.1194, 0.3231, 0.0224], ["P", "8f", 0.1581, 0.0817, 0.5757]], "relaxed_in": "r²SCAN", "starting_structure": "a calculated one from the Materials Project"}, "values": {"host_band_gap_eV": 1.77, "stable_charges": [1, 0], "transition_levels": [{"charges": "+1/0", "above_valence_band_eV": null, "below_conduction_band_eV": null}], "formation_energy_with_fermi_level_at_valence_band_top_eV": {"+1": -0.33, "0": null}, "formation_energy_with_fermi_level_in_mid_gap_eV": 0.56, "growth_for_these_energies": {"favours_the_defect": "most", "chemical_potentials_from_elements_at_0_K_eV": {"La": -2.68, "Sr": -1.77}, "in_equilibrium_with": ["solid LaP from the Materials Project", "solid SrGa₂P₂ (structure by analogy)"]}, "unpaired_electrons": {"+1": 0, "0": 1}}, "ground_state": {"method": "r²SCAN", "program": "our DFT code", "energy_above_hull_meV_per_atom": 0, "magnetic_order": "none"}, "notes_on_the_results": {"notes": ["Aligned by the mean electrostatic potential, HSE06's valence-band top lies 0.24 eV below r²SCAN's, and its conduction-band bottom 0.11 eV above r²SCAN's, whose gap is 1.42 eV with the supercell's settings. Unless it is said below, a deep level stays put while those edges move, so its depth changes by that edge's shift.", "At a charge of 0 the electron has a wide orbital made of the band's own states, so that electron's energy is counted from the conduction-band bottom, and moves with it from r²SCAN to HSE06.", "At a charge of +1, it has 6 P at 2.96 to 3.11 Å and 2 Ga at 3.52 Å, where Sr had 6 P at 3.01 to 3.16 Å and 2 Ga at 3.50 Å. At a charge of 0, with one unpaired electron and 35% of the atoms' spin on one La, it has 6 P at 2.94 to 3.08 Å and 2 Ga at 3.50 Å, where Sr had 6 P at 3.01 to 3.16 Å and 2 Ga at 3.50 Å.", "Where La has a partly filled d or f shell, its levels are less sure, since r²SCAN misplaces such a shell. At a charge of −1 the extra electrons spread widely from each of the search's usual starting structures that settled in PBEsol, whose conduction band lies too low. So four distorted starting structures were relaxed again at a k-point where that band lies 0.17 eV higher. None gave a settled structure with those electrons localised in the gap. A DX centre isn't ruled out.", "At a charge of 0 the electron settles on La, whose empty 4f levels r²SCAN puts too low, so that charge's energy and levels aren't settled.", "These numbers aren't settled, and are only for information. With the Fermi level at the valence-band top, the formation energy came out at 1.33 eV at a charge of 0. Counted from the valence-band top, the runs put the level (+1/0) at 1.66 eV.", "With the Fermi level at the valence-band top, the formation energy is 3.23 eV at a charge of −1. By these runs that charge is never stable, and in a larger cell the defect may not keep it.", "With the Fermi level less than 0.33 eV above the valence-band top its energy is below zero, so it would form until it had pushed the Fermi level back.", "The remaining notes are on the crystal's structure and ground state.", "Learned potentials relaxed some other structures of this formula and put them higher, and DFT didn't calculate them, so one may still be lower."]}, "run_times": {"this_property": ["Our DFT code, r²SCAN single point (18 atoms, 24 k-points): 11 s on 4 vCPUs (AMD EPYC).", "Our DFT code, HSE06 single point with band energies (18 atoms, 36 k-points, bands at 4 k-points): 2.8 min on 32 vCPUs (AMD EPYC).", "Our DFT code, r²SCAN single point with band energies (18 atoms, 50 k-points, bands at 4 k-points): 15 s on 4 vCPUs (AMD EPYC).", "Our DFT code, r²SCAN DFPT Γ-point phonons, permittivity and Born charges with their ground state (18 atoms, 32 k-points, further k-points of its own for the field's response): 2.4 min on 16 vCPUs (AMD EPYC).", "pydefect, finite-size charge corrections, 11 runs: 3 s each on 4 vCPUs (AMD EPYC), summing to 33 s.", "Its runs, timed or not, include those on the perfect crystal, and any on an element, but not those behind its hull of competing phases."]}}